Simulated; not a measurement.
{"formula": "PbSe", "space_group": "Fm-3m", "property": "point defect", "of": {"defect": "As on Se's site"}, "method": {"name": "r²SCAN+rVV10 supercell at one k-point, searched from several starting structures in PBEsol, corrected for its size, and set against HSE06's band edges", "program": "VASP 6.6.1, with our DFT code for the band edges and the permittivity, and pydefect 0.10.1 for the correction", "known_error": "Twenty-four acceptors' levels were 0.26 eV from measured ones on average, and mostly too deep; formation energies were 0.5 eV off for Schottky and Frenkel pairs, nearly all in halides, and a like calculation of neutral oxygen vacancies was 0.8 eV off."}, "notes": ["Charges from +1 to −1 were calculated, in a supercell of 54 atoms whose images lie 13.0 Å apart. There, at one mean-value k-point, away from Γ, VASP relaxed ten defect structures with PBEsol, and then, with r²SCAN+rVV10, the best at each charge that the defect held. A relaxation stops, often at its first step in the second functional, once it is predicted to gain under 4 meV more in the first or 8 meV in the second, and that gain is counted. One that runs out of steps may have up to 50 meV left. The size correction (after Kumagai and Oba) uses a static permittivity of over 200.", "Only the nearest neighbours are listed, so longer bonds may be left out.", "The remaining notes are on the crystal's structure and ground state.", "Without spin–orbit coupling, the gap in r²SCAN+rVV10 of a compound of Pb, Bi or Po can be far wider than the real one, as it is in PbTe and Bi₂Te₃.", "With spin–orbit coupling a gap in r²SCAN+rVV10 is usually too narrow, so it needn't be nearer the real one than the gap without."], "caution": "Some of these results are doubtful; see the notes after them.", "structure": {"cell": {"a": 6.14}, "sites": [["Pb", "4a", 0, 0, 0], ["Se", "4b", 0.5, 0.5, 0.5]], "relaxed_in": "r²SCAN+rVV10", "starting_structure": "a calculated one from the Materials Project"}, "values": {"host_band_gap_eV": 0.72, "stable_charges": [0, -1], "transition_levels": [{"charges": "0/-1", "above_valence_band_eV": 0.0, "below_conduction_band_eV": 0.72, "kind": "shallow acceptor"}], "formation_energy_with_fermi_level_at_valence_band_top_eV": {"0": 0.53, "-1": 0.53}, "formation_energy_with_fermi_level_in_mid_gap_eV": 0.17, "growth_for_these_energies": {"favours_the_defect": "most", "chemical_potentials_from_elements_at_0_K_eV": {"As": 0.0, "Se": -1.16}, "in_equilibrium_with": ["elemental As", "solid Pb₃As₂ from Alexandria"]}}, "ground_state": {"method": "r²SCAN+rVV10", "program": "our DFT code", "energy_above_hull_meV_per_atom": 0, "magnetic_order": "none"}, "notes_on_the_results": {"notes": ["Aligned by the mean electrostatic potential, HSE06's valence-band top lies 0.11 eV below r²SCAN+rVV10's, and its conduction-band bottom 0.04 eV above r²SCAN+rVV10's, whose gap is 0.57 eV with the supercell's settings. Spin–orbit coupling is left out, and may narrow that gap by up to about 1 eV. Unless it is said below, a deep level stays put while those edges move, so its depth changes by that edge's shift.", "The level (0/−1) is shallow: no deeper state of its hole was found by a search that began in PBEsol, and a hydrogen-like model with a calculated band mass of 0.15 free-electron masses binds it by under 0.01 eV.", "At a charge of −1, it has 6 Pb at 2.97 Å, where Se had 6 Pb at 3.07 Å.", "With the Fermi level at the valence-band top, the formation energy is 1.41 eV at a charge of +1. By these runs that charge is never stable, and in a larger cell the defect may not keep it.", "With the Fermi level less than 0.19 eV below the conduction-band bottom its energy is below zero, so it would form until it had pushed the Fermi level back.", "The remaining notes are on the crystal's structure and ground state.", "The crystal's relaxation began in space group Pnma with 8 atoms in the primitive cell, and ended within 0.03 Å of the higher symmetry of space group Fm-3m.", "An estimate puts this formula's other structure higher. It rests on a stored DFT result in our DFT code's r²SCAN+rVV10."]}, "run_times": {"this_property": ["Our DFT code, r²SCAN single point, 2 runs (2 atoms): 3 s (6×6×6 k-mesh) and 4 s (9×9×9 k-mesh) on 4 vCPUs (AMD EPYC).", "Our DFT code, r²SCAN single point with band energies, 3 runs (2 atoms, 7×7×7 k-mesh): from 3 s (bands at 73 k-points) to 4 s (bands at 4 k-points) on 4 vCPUs (AMD EPYC), summing to 10 s.", "Our DFT code, HSE06 single point (2 atoms, 6×6×6 k-mesh): 6 s on 16 vCPUs (AMD EPYC).", "Our DFT code, r²SCAN DFPT Γ-point phonons, permittivity and Born charges with their ground state (2 atoms, 9×9×9 k-mesh, further k-points of its own for the field's response): 20 s on 4 vCPUs (AMD EPYC).", "Our DFT code, r²SCAN DFPT Γ-point phonons with their ground state (2 atoms, 14×14×14 k-mesh): 7 s on 16 vCPUs (AMD EPYC).", "pydefect, finite-size charge corrections, 9 runs: 2 s each on 4 vCPUs (AMD EPYC), summing to 18 s.", "Its runs, timed or not, include those on the perfect crystal, and any on an element, but not those behind its hull of competing phases."]}}